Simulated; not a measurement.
{"formula": "Sc2Nb3Ge3", "space_group": "Amm2", "property": "orbital make-up of the electronic states", "method": {"name": "r²SCAN, with Löwdin's projections of the states", "program": "our DFT code", "known_error": "In our tests on 61 crystals, our DFT code and VASP agreed within 0.05 eV on a centre and 1 point on a share nine times in ten, but another choice of orbitals often changes a share by 10 to 60% of itself, and typically moves a centre by 0.1 eV, or by 0.3 for an early metal's d and 0.7 for a metal's p."}, "notes": ["Our DFT code projects the states on free atoms' orbitals, made orthogonal by Löwdin's method, and our own script averages over energy, so counts and shares are approximate.", "A shell's centre is the mean energy of the middle 80% of its filled states, over all its element's atoms, and its marks are the means around their 10% and 90% points. Its count includes its share of the bonds, so a formally empty shell has one too.", "Energies are from the Fermi level, and states are counted down to −17 eV. A shell may have gaps between its marks, so its centre is a mean and needn't be a level. Weight in a distant band can pull a mark far out, and the centre too.", "Densities of states are of both spins, and are converged to about 5%, except beside narrow peaks and in dips. Those at the Fermi level are averaged over about 0.1 eV, so beside a steep edge they take in its tail.", "The rest of the states lies in shells that aren't named, such as most elements' outer s, or in no orbital, as between the atoms. Most metals' empty p shells aren't projected on, so their neighbours' counts and shares take in part of that weight.", "The d shell of Sc is wide enough to take in part of the neighbours' states, so its weight in the filled states and at the Fermi level can be too high."], "values": {"filled_shells": {"Sc 3d": {"electrons_per_atom": 1.9, "centre_eV": -1.75, "lower_mark_eV": -5.7, "upper_mark_eV": -0.4}, "Nb 4d": {"electrons_per_atom": 4.3, "centre_eV": -2.25, "lower_mark_eV": -5.7, "upper_mark_eV": -0.6}, "Ge 4s": {"electrons_per_atom": 1.3, "centre_eV": -9.21, "lower_mark_eV": -10.3, "upper_mark_eV": -6.3}, "Ge 4p": {"electrons_per_atom": 3.0, "centre_eV": -3.13, "lower_mark_eV": -5.0, "upper_mark_eV": -1.4}}, "states_at_the_fermi_level_per_eV_per_atom": 0.45, "mean_states_per_eV_per_atom_in_ranges_from_the_fermi_level": {"−1.5 to 0 eV": 0.67, "−0.3 to 0 eV": 0.45, "0 to 0.3 eV": 0.58, "0 to 1.5 eV": 0.64}, "shares_at_the_fermi_level_percent": {"Nb 4d": 61, "Sc 3d": 25, "Ge 4p": 7, "Ge 4s": 1, "the rest": 5}, "states_at_the_fermi_level_per_eV_per_atom_of_its_element": {"Sc 3d": 0.46, "Nb 4d": 0.73, "Ge 4s": 0.012, "Ge 4p": 0.088}}, "structure": {"cell": {"a": 5.413, "b": 13.654, "c": 7.782}, "sites": [["Sc", "2a", 0, 0, 0.0026], ["Sc", "2b", 0.5, 0, 0.5], ["Sc", "4d", 0, 0.1269, 0.3752], ["Nb", "4e", 0.5, 0.134, 0.1131], ["Nb", "8f", 0.25, 0.167, 0.7484], ["Ge", "2a", 0, 0, 0.6405], ["Ge", "2b", 0.5, 0, 0.8625], ["Ge", "4d", 0, 0.1949, 0.0528], ["Ge", "4e", 0.5, 0.1928, 0.4401]], "relaxed_in": "r²SCAN", "starting_structure": "a calculated one from the Materials Project"}, "ground_state": {"method": "r²SCAN", "program": "our DFT code", "energy_above_hull_meV_per_atom": 17, "magnetic_order": "none"}, "notes_on_the_results": {"notes": ["Within 1.5 eV of the Fermi level the density of states, per eV and atom and averaged over about 0.1 eV, is highest (1.05) at the lower end of that range. Within 1.5 eV of the Fermi level it is lowest (0.34) at −0.40 eV."]}, "run_times": {"this_property": ["Our DFT code, r²SCAN single point with density of states (16 atoms, 252 k-points, 1,200-point k-mesh for the density of states): 2.0 min on 16 vCPUs (AMD EPYC)."]}}